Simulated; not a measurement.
{"formula": "AlAs", "space_group": "F-43m", "property": "the electronic permittivity and Born charges in a chosen functional, on the same structure", "method": {"name": "the electrons' response, starting from the crystal as relaxed in r²SCAN", "program": "our DFT code", "settings": {"functional": "r2scan"}, "run_in": "r²SCAN", "as_run": ["Our DFT code calculated the response to a field by perturbation theory in r²SCAN, on the structure from r²SCAN."], "by_quantity": ["birefringence: r²SCAN, on the structure from r²SCAN, of the electrons alone, at long wavelengths; in size", "electronic permittivity: r²SCAN, on the structure from r²SCAN", "refractive index: r²SCAN, on the structure from r²SCAN, of the electrons alone, at long wavelengths"], "in_general": "Perturbation theory in the chosen functional, with no U, gives the electrons' response to a uniform field, with local fields and exchange and correlation. The structure and magnetic order stay the ground state's, so a difference between functionals is the electrons' alone. Against about 20 crystals' measurements, the mean permittivity in PBEsol was typically 10% high, in r²SCAN 4% high and in HSE06 2% off, more at narrow gaps. Our DFT code, or in a repeat VASP, gives the permittivity and the Born charges, and our own scripts impose the crystal's symmetry and the charges' sum rule, and take square roots for the indices."}, "notes": ["Our DFT code calculated the response to a field by perturbation theory in r²SCAN, on the structure from r²SCAN."], "structure": {"cell": {"a": 5.678}, "sites": [["Al", "4a", 0, 0, 0], ["As", "4c", 0.25, 0.25, 0.25]], "relaxed_in": "r²SCAN", "starting_structure": "a measured one from the Crystallography Open Database"}, "values": {"electronic_permittivity_in_r²SCAN": 8.21, "refractive_index_in_r²SCAN": 2.865, "birefringence_in_r²SCAN": 0}, "notes_on_the_results": {"notes": ["Electronic permittivity ε∞, with the ions held: 8.21. Well below the gap and above the vibrations, the mean gives a refractive index of 2.865.", "Born charges in e, as means over directions: Al +2.17, As −2.17."]}, "run_times": {"this_calculation": ["Our DFT code, r²SCAN single point (2 atoms, 7×7×7 k-mesh): 1 s on 4 vCPUs (Intel Xeon).", "Our DFT code, r²SCAN DFPT permittivity and Born charges with their ground state (2 atoms, 7×7×7 k-mesh, 8×8×8 k-mesh for the field's response in a reduced basis): 14 s on 4 vCPUs (Intel Xeon).", "Together these used 60 vCPU-seconds."]}}